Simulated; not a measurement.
{"formula": "NdNiGe2", "space_group": "Cmcm", "property": "orbital make-up of the electronic states", "method": {"name": "r²SCAN, with Löwdin's projections of the states", "program": "our DFT code", "known_error": "In our tests on 61 crystals, our DFT code and VASP agreed within 0.05 eV on a centre and 1 point on a share nine times in ten, but another choice of orbitals often changes a share by 10 to 60% of itself, and typically moves a centre by 0.1 eV, or by 0.3 for an early metal's d and 0.7 for a metal's p."}, "notes": ["Our DFT code projects the states on free atoms' orbitals, made orthogonal by Löwdin's method, and our own script averages over energy, so counts and shares are approximate.", "A shell's centre is the mean energy of the middle 80% of its filled states, over all its element's atoms, and its marks are the means around their 10% and 90% points. Its count includes its share of the bonds, so a formally empty shell has one too.", "Energies are from the Fermi level, and states are counted down to −12 eV, or −17 for Nd 5d, Ge 4s and Ge 4p. A shell may have gaps between its marks, so its centre is a mean and needn't be a level. Weight in a distant band can pull a mark far out, and the centre too.", "Densities of states are of both spins, and are converged to about 5%, except beside narrow peaks and in dips. Those at the Fermi level are averaged over about 0.1 eV, so beside a steep edge they take in its tail.", "The rest of the states lies in shells that aren't named, such as most elements' outer s, or in no orbital, as between the atoms. Most metals' empty p shells aren't projected on, so their neighbours' counts and shares take in part of that weight.", "The d shell of Nd is wide enough to take in part of the neighbours' states, so its weight in the filled states and at the Fermi level can be too high.", "The remaining notes are on the crystal's structure and ground state.", "Nd is calculated as trivalent, with its 4f electrons held in the core, so their moment and levels are left out. Its PAW file is pslibrary's, regenerated with an added f projector that was set by agreement with VASP."], "structure": {"cell": {"a": 4.234, "b": 16.687, "c": 4.197}, "sites": [["Nd", "4c", 0, 0.1084, 0.25], ["Ni", "4c", 0, 0.3178, 0.25], ["Ge", "4c", 0, 0.4571, 0.25], ["Ge", "4c", 0, 0.7496, 0.25]], "relaxed_in": "r²SCAN", "starting_structure": "a calculated one from the Materials Project"}, "values": {"filled_shells": {"Nd 5d": {"electrons_per_atom": 2.3, "centre_eV": -2.69, "lower_mark_eV": -8.4, "upper_mark_eV": -0.5}, "Ni 3d": {"electrons_per_atom": 8.9, "centre_eV": -2.28, "lower_mark_eV": -3.7, "upper_mark_eV": -1.1}, "Ge 4s": {"electrons_per_atom": 1.4, "centre_eV": -9.03, "lower_mark_eV": -11.1, "upper_mark_eV": -4.5}, "Ge 4p": {"electrons_per_atom": 2.9, "centre_eV": -3.31, "lower_mark_eV": -7.1, "upper_mark_eV": -1.0}}, "states_at_the_fermi_level_per_eV_per_atom": 0.42, "mean_states_per_eV_per_atom_in_ranges_from_the_fermi_level": {"−1.5 to 0 eV": 0.59, "−0.3 to 0 eV": 0.43, "0 to 0.3 eV": 0.37, "0 to 1.5 eV": 0.31}, "shares_at_the_fermi_level_percent": {"Ni 3d": 31, "Nd 5d": 30, "Ge 4p": 28, "Ge 4s": 6, "the rest": 5}, "states_at_the_fermi_level_per_eV_per_atom_of_its_element": {"Nd 5d": 0.5, "Ni 3d": 0.51, "Ge 4s": 0.05, "Ge 4p": 0.23}}, "ground_state": {"method": "r²SCAN", "program": "our DFT code", "energy_above_hull_meV_per_atom": 0, "magnetic_order_without_4f_moments": "none"}, "notes_on_the_results": {"notes": ["Within 1.5 eV of the Fermi level the density of states, per eV and atom and averaged over about 0.1 eV, is highest (0.95) at the lower end of that range. Within 1.5 eV of the Fermi level it is lowest (0.25) at +0.70 eV."]}, "run_times": {"this_property": ["Our DFT code, r²SCAN single point with density of states (8 atoms, 9×9×9 k-mesh, 16×16×16 k-mesh for the density of states): 41 s on 16 vCPUs (AMD EPYC)."]}}